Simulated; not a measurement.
{"formula": "CsRbAuBr", "space_group": "R3m", "property": "orbital make-up of the electronic states", "method": {"name": "r²SCAN+rVV10, with Löwdin's projections of the states", "program": "our DFT code", "known_error": "In our tests on 61 crystals, our DFT code and VASP agreed within 0.05 eV on a centre and 1 point on a share nine times in ten, but another choice of orbitals often changes a share by 10 to 60% of itself, and typically moves a centre by 0.1 eV, or by 0.3 for an early metal's d and 0.7 for a metal's p."}, "notes": ["Our DFT code projects the states on free atoms' orbitals, made orthogonal by Löwdin's method, and our own script averages over energy, so counts and shares are approximate.", "A shell's centre is the mean energy of the middle 80% of its filled states, over all its element's atoms, and its marks are the means around their 10% and 90% points. Its count includes its share of the bonds, so a formally empty shell has one too.", "Energies are from the valence-band top, and states are counted down to −12 eV, or −17 for Cs 5p, Rb 4p and Br 4p. A shell may have gaps between its marks, so its centre is a mean and needn't be a level. Weight in a distant band can pull a mark far out, and the centre too.", "The shares of the highest filled and the lowest empty state are means over any states that are degenerate with them. Those within 0.3 eV can differ, since a flatter band nearby can outweigh that state.", "The empty d shell of Cs isn't projected on, so the other atoms' shares take in part of that weight.", "These states are calculated without spin–orbit coupling, which would split Au 5d, Br 4p, Cs 5p and Rb 4p.", "The remaining notes are on the crystal's structure and ground state.", "In our tests on compounds of Rh, Ir, Pd, Pt or Au with oxygen or a halogen, the gap in r²SCAN+rVV10 was typically 30 to 50% narrower than HSE06's, which may itself be too wide."], "caution": "Some of these results are doubtful; see the notes after them.", "values": {"filled_shells": {"Cs 5p": {"electrons_per_atom": 6.0, "centre_eV": -7.38, "lower_mark_eV": -7.5, "upper_mark_eV": -7.3}, "Rb 4p": {"electrons_per_atom": 6.0, "centre_eV": -9.8, "lower_mark_eV": -9.8, "upper_mark_eV": -9.8}, "Au 5d": {"electrons_per_atom": 10.0, "centre_eV": -1.09, "lower_mark_eV": -1.2, "upper_mark_eV": -1.0}, "Br 4p": {"electrons_per_atom": 5.8, "centre_eV": -1.46, "lower_mark_eV": -1.7, "upper_mark_eV": -1.2}}, "shares_within_0.3_eV_of_the_valence_band_top_percent": {"Br 4p": 4, "Au 5d": 1, "the rest": 95}, "shares_within_0.3_eV_of_the_conduction_band_bottom_percent": {"Br 4p": 1, "the rest": 99}, "shares_of_the_highest_filled_state_percent": {"Br 4p": 1, "the rest": 99}, "shares_of_the_lowest_empty_state_percent": {"the rest": 100}}, "structure": {"cell": {"a": 4.928, "c": 24.638}, "sites": [["Cs", "3a", 0, 0, 0], ["Rb", "3a", 0, 0, 0.4994], ["Au", "3a", 0, 0, 0.2463], ["Br", "3a", 0, 0, 0.7554]], "relaxed_in": "r²SCAN+rVV10", "starting_structure": "a calculated one from the Alexandria database"}, "ground_state": {"method": "r²SCAN+rVV10", "program": "our DFT code", "energy_above_hull_meV_per_atom": 74, "magnetic_order": "none"}, "notes_on_the_results": {"notes": ["The highest energy at which Cs 5p holds most of the states is −7.25 eV, and the next band begins 5.40 eV above that. The highest energy at which Rb 4p holds most of the states is −9.70 eV, and the next band begins 2.15 eV above that.", "The rest of the states lies in shells that aren't named, such as most elements' outer s, or in no orbital, as between the atoms. At the valence-band top and conduction-band bottom it is so large that the named shells are a poor description. Most metals' empty p shells aren't projected on, so their neighbours' counts and shares take in part of that weight."]}, "run_times": {"this_property": ["Our DFT code, r²SCAN+rVV10 single point with density of states (4 atoms, 6×6×6 k-mesh, 13×13×13 k-mesh for the density of states): 20 s on 16 vCPUs (Intel Xeon)."]}}